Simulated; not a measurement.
{"formula": "Cs2TlNi2F7", "space_group": "I4/mmm", "property": "electric field gradients and quadrupole couplings", "method": {"name": "r²SCAN+U (U = 2.4 eV on Ni)", "program": "our DFT code", "known_error": "In our tests on 74 crystals, none a known magnet or with a U, 83 quadrupole couplings lay typically 10% from the measured ones, but small ones can be far off, and in four salts with nearly degenerate d orbitals Fe's Mössbauer splittings were mostly 1.6 to 3 times too large."}, "notes": ["The gradients are for atoms at rest. Vzz is the tensor's principal value of largest size. A coupling is the size of eQVzz/h, for the isotope's tabulated quadrupole moment Q (Stone, IAEA, INDC(NDS)-0833, 2021). A site's number counts its element's sites in the structure's order.", "Spin–orbit coupling is left out, which can move the gradients at and beside Tl. In our tests it moved some heavy elements' by next to nothing, and Bi's in Bi₂Se₃ by over half.", "The gradient at Ni is less sure than the known error says. In our repeats of gradients over 0.3 × 10²¹ V/m² that passed our other checks, our DFT code's and VASP's sizes differed by over a quarter at 17 of 48 sites of Ni and 12 of 44 of Ir, against 4% of all others.", "We haven't compared a gradient at Tl with measurement, so the known error doesn't cover it.", "The gradients are those of the magnetic state, whose order, uneven filling of the orbitals or slight distortion can give a site a gradient or an asymmetry that the structure's symmetry forbids. Where it makes a site's atoms differ, the largest is given. An NQR line leaves out the hyperfine field of that order, which would split it.", "The remaining notes are on the crystal's structure and ground state.", "In our tests on five chlorides and bromides, the gap in r²SCAN with a U was up to 1.5 eV too narrow. We have tested no fluoride, whose gap may be several eV too narrow.", "r²SCAN+U can choose the wrong magnetic order, or give one to a crystal that really has none."], "values": {"sites": {"Cs": {"Vzz_1e21_V_per_m2": 3.96, "asymmetry": 0.0, "Vzz_axis": "along c (towards a neighbouring F)", "isotope": "133Cs", "quadrupole_coupling_size_MHz": 0.328, "highest_NQR_line_MHz": 0.07}, "Tl": {"Vzz_1e21_V_per_m2": -0.167, "asymmetry": 0.0}, "Ni": {"Vzz_1e21_V_per_m2": -3.22, "asymmetry": 0.0, "isotope": "61Ni", "quadrupole_coupling_size_MHz": 12.6, "highest_NQR_line_MHz": 6.31}, "F1": {"Vzz_1e21_V_per_m2": 11.0, "asymmetry": 0.0}, "F2": {"Vzz_1e21_V_per_m2": 7.19, "asymmetry": 0.0}, "F3": {"Vzz_1e21_V_per_m2": 10.4, "asymmetry": 0.02}}}, "structure": {"cell": {"a": 4.156, "c": 22.889}, "sites": [["Cs", "4e", 0, 0, 0.1847], ["Tl", "2a", 0, 0, 0], ["Ni", "4e", 0, 0, 0.4116], ["F", "2b", 0, 0, 0.5], ["F", "4e", 0, 0, 0.3248], ["F", "8g", 0, 0.5, 0.0891]], "relaxed_in": "r²SCAN+U (U = 2.4 eV on Ni)", "starting_structure": "a calculated one from the Alexandria database"}, "ground_state": {"method": "r²SCAN+U", "program": "our DFT code", "energy_above_hull_meV_per_atom": 18, "magnetic_order": "antiferromagnetic"}, "run_times": {"this_property": ["Our DFT code, r²SCAN+U single point with electric field gradients (24 atoms, 100 k-points, spin-polarised): 67 s on 16 vCPUs (Intel Xeon)."]}}